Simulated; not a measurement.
{"formula": "Be2GeSiN4", "space_group": "I-4", "property": "Seebeck coefficient against doping and temperature", "of": {"carriers": "holes"}, "method": {"name": "Boltzmann equation at a constant relaxation time, on r²SCAN's bands with spin–orbit coupling", "program": "The DFT code and BoltzTraP2 26.3.1"}, "notes": ["BoltzTraP2 interpolated the bands from 570 k-points that symmetry leaves distinct, and misses further points near the edges by about 1 meV.", "Each mass is that of one parabolic band with as many holes and the same conductivity or Seebeck coefficient.", "The values without an axis are for grains of all orientations side by side.", "While one sign of carrier conducts, the coefficient depends on how the relaxation time changes with energy, and not on its length. The second set of values has scattering in proportion to the density of states, which in doped crystals missed measurements by more, nearly always falling short, and sometimes had the wrong sign.", "Doping only moves the Fermi level in the static crystal's bands, which is crude at 10²¹ per cm³. Phonon drag and polarons are left out, and whether the crystal can be so doped or so heated isn't calculated.", "The remaining notes are on the crystal's structure and ground state.", "The gap in r²SCAN is typically 20 to 30% too narrow, by our tests."], "caution": "Some of these results are doubtful; see the notes after them.", "values": {"net_doping_per_cm3": [1e+18, 1e+19, 1e+20, 1e+21], "seebeck_coefficient_microvolt_per_K": {"300 K": [629, 432, 244, 104], "600 K": [744, 546, 351, 173], "900 K": [804, 605, 408, 219]}, "seebeck_coefficient_with_scattering_by_density_of_states_microvolt_per_K": {"300 K": [543, 347, 166, 61], "600 K": [664, 466, 274, 118], "900 K": [733, 535, 340, 163]}, "seebeck_coefficient_by_axis_microvolt_per_K": {"a": {"300 K": [627, 430, 241, 100], "600 K": [740, 542, 347, 170], "900 K": [801, 603, 406, 218]}, "c": {"300 K": [634, 437, 251, 111], "600 K": [753, 555, 359, 178], "900 K": [809, 611, 414, 223]}}, "conductivity_over_relaxation_time_1e18_per_ohm_m_s": {"300 K": [0.03, 0.29, 2.9, 26], "600 K": [0.027, 0.27, 2.7, 25], "900 K": [0.025, 0.25, 2.5, 25]}, "conductivity_over_relaxation_time_by_axis_1e18_per_ohm_m_s": {"a": {"300 K": [0.031, 0.31, 3.1, 27], "600 K": [0.028, 0.28, 2.7, 26], "900 K": [0.026, 0.26, 2.6, 25]}, "c": {"300 K": [0.026, 0.26, 2.5, 25], "600 K": [0.025, 0.25, 2.5, 25], "900 K": [0.024, 0.24, 2.4, 24]}}, "fermi_level_below_the_valence_band_top_eV": {"300 K": [-0.12, -0.06, 0.01, 0.11], "600 K": [-0.3, -0.18, -0.06, 0.09], "900 K": [-0.51, -0.33, -0.15, 0.05]}, "conductivity_mass_in_electron_masses": {"300 K": [0.95, 0.96, 0.98, 1.1], "600 K": [1.1, 1.1, 1.1, 1.1], "900 K": [1.1, 1.1, 1.1, 1.1]}, "seebeck_mass_in_electron_masses": {"300 K": [2.9, 2.9, 3.0, 3.7], "600 K": [3.5, 3.5, 3.5, 3.8], "900 K": [3.7, 3.7, 3.7, 3.8]}, "highest_power_factor_over_relaxation_time_1e10_W_per_m_K2_s": {"300 K": 28, "600 K": 76, "900 K": 120}, "doping_at_that_power_factor_per_cm3": {"300 K": 1e+21, "600 K": 1e+21, "900 K": 1e+21}, "seebeck_coefficient_at_that_power_factor_microvolt_per_K": {"300 K": 104, "600 K": 173, "900 K": 219}, "gap_of_these_bands_eV": 4.03}, "structure": {"cell": {"a": 4.115, "c": 8.267}, "sites": [["Be", "2a", 0, 0, 0], ["Be", "2c", 0, 0.5, 0.25], ["Ge", "2b", 0, 0, 0.5], ["Si", "2d", 0, 0.5, 0.75], ["N", "8g", 0.2377, 0.2441, 0.8704]], "relaxed_in": "r²SCAN", "starting_structure": "a calculated one from the Open Quantum Materials Database"}, "ground_state": {"method": "r²SCAN", "program": "dft", "energy_above_hull_meV_per_atom": 7, "magnetic_order": "none"}, "notes_on_the_results": {"notes": ["The bands have a gap of 4.03 eV, against a gap of 4.05 eV without spin–orbit coupling.", "Within 0.3 eV of their top, the valence bands have maxima at Γ (one valley, shared by 2 bands) and at Γ (one valley, 0.14 eV lower).", "The highest power factor is sought among the dopings of 10¹⁷ to 10²¹ per cm³ that give the coefficient the carriers' own sign, and leave the Fermi level within 0.5 eV of the gap. At 300, 600 and 900 K it is still rising at one of those limits."], "on_the_method": {"known_error": "In our only tests with gaps over 1 eV in r²SCAN, on three oxides and TiCoSb, whose gaps reach 2.2 eV, it fell short of all 14 measured coefficients, typically by a third."}}, "run_times": {"this_property": ["r²SCAN+SOC single point with band energies, 3 runs (8 atoms, 128 k-points): from 9 s (bands at 92 k-points) to 18 s (bands at 256 k-points) on 16 vCPUs (AMD EPYC), summing to 44 s.", "BoltzTraP2, band interpolation and Boltzmann transport (8 atoms, 12 bands, 570 irreducible k-points): 11 s on 4 vCPUs (AMD EPYC).", "BoltzTraP2, band interpolation and search for valleys (8 atoms, 12 bands, 570 irreducible k-points): 8 s on 4 vCPUs (AMD EPYC).", "Together these used 13 vCPU-minutes."]}}